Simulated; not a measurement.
{"formula": "CdRhNpO6", "space_group": "P-31c", "property": "effective masses", "method": {"name": "r²SCAN without spin–orbit coupling or phonons, as the bare bands' conductivity masses, averaged over each edge's carriers at 300 K", "program": "The DFT code and BoltzTraP2 26.3.1", "known_error": "We have no test on magnets or on bands as narrow as its electrons', whose masses depend strongly on the functional, and whose real carriers often hop as small polarons."}, "notes": ["A carrier's mass is the harmonic mean over directions.", "The distance to the next band is the least at one k-point, among the states within 0.1 eV of the edge.", "The masses are averaged over magnetic domains.", "The moments are held in their order, which a real crystal may have lost at 300 K. Another order, even of nearly the same energy, can halve or double a heavy mass.", "In reality an actinide's 5f bands are much changed by spin–orbit coupling and by correlation, which are left out, so the figures for any edge that is made of them are only a rough guide.", "The remaining notes are on the crystal's structure and ground state.", "A partly filled 5f shell has several states in r²SCAN, and a calculation can end in one that is up to 0.1 eV per atom above the lowest, with another gap and another ranking of the magnetic orders.", "The ground state's moments on neptunium are the spins alone, without the orbital moments that spin–orbit coupling brings. The real moments on neptunium, and their order, may be quite different, or they may vanish.", "r²SCAN puts the filled 5f levels of neptunium too high and the empty ones too low, so the real gap may be much wider than r²SCAN's, as it was by 1.5 to 2 eV in our tests of three dioxides.", "The magnetic orders were compared without spin–orbit coupling, which is strong on Rh, and can change which is lowest.", "r²SCAN can choose the wrong magnetic order, or give one to a crystal that really has none."], "caution": "Some of these results are doubtful; see the notes after them.", "values": {"electron_mass_mₑ": 8.5, "electron_masses_by_direction_mₑ": {"in the ab plane": 6.6, "along c": 20}, "electron_density_of_states_mass_mₑ": 8.5, "effective_density_of_conduction_states_at_300_K_per_cm3": 6.2e+20, "distance_to_the_next_conduction_band_of_its_spin_eV": 0.0, "hole_mass_mₑ": 1.8, "hole_masses_by_direction_mₑ": {"in the ab plane": 1.6, "along c": 2.1}, "hole_density_of_states_mass_mₑ": 1.9, "effective_density_of_valence_states_at_300_K_per_cm3": 6.7e+19, "distance_to_the_next_valence_band_of_its_spin_eV": 0.13}, "structure": {"cell": {"a": 5.285, "c": 9.726}, "sites": [["Cd", "2b", 0, 0, 0], ["Rh", "2c", "1/3", "2/3", 0.25], ["Np", "2d", "2/3", "1/3", 0.25], ["O", "12i", 0.0109, 0.3589, 0.1372]], "relaxed_in": "r²SCAN", "starting_structure": "a calculated one from the Alexandria database"}, "ground_state": {"method": "r²SCAN", "program": "dft", "energy_above_hull_meV_per_atom": 77, "magnetic_order": "antiferromagnetic"}, "notes_on_the_results": {"notes": ["HSE06 puts a band edge in another valley, so the masses may differ from these.", "The gap of these bands, 0.13 eV, is well under HSE06's, 1.29, but HSE06 can overstate the gaps of such compounds, so either may be the nearer.", "The real crystal may be a metal, without these band edges.", "The magnetic cell is twice as large as the crystal's primitive cell. That folds the bands, so the next band can be the same one, brought from another wavevector.", "The remaining notes are on the crystal's structure and ground state.", "In its magnetic order, a distortion strains the crystal by up to 1.0% and shifts atoms by up to 0.05 Å, which is averaged out in the structure that is given.", "The ground state's band edges weren't searched for again with spin–orbit coupling, so its gap with that may be too wide."]}, "run_times": {"this_property": ["r²SCAN single point with band energies, 5 runs (36 atoms, 90 k-points, spin-polarised): from 3.1 min (bands at 46 k-points) to 11 min (bands at 320 k-points) on 16 vCPUs (Intel Xeon), summing to 40 min.", "BoltzTraP2, band interpolation and Boltzmann transport (36 atoms, 20 bands, 473 irreducible k-points): 7 s on 4 vCPUs (AMD EPYC).", "Together these used 11 vCPU-hours."]}}